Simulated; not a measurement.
{"formula": "SiC", "space_group": "P3m1", "property": "band gap under pressure", "method": {"name": "r²SCAN, from cells of slightly less and more volume with the shape and atoms relaxed, at 0 K", "program": "our DFT code", "known_error": "In our tests of r²SCAN on nine mostly stiff crystals without moments, the gap's dE/d ln V was on average 1.0 eV from the measured one and its dE/dP 7 meV per GPa, though a soft crystal's error per GPa can be many times that."}, "notes": ["The remaining notes are on the crystal's structure and ground state.", "The gap in r²SCAN is typically 20 to 30% too narrow, by our tests."], "caution": "Some of these results are doubtful; see the notes after them.", "values": {"gap_slope_with_pressure_meV_per_GPa": 0.4, "gap_slope_with_log_volume_eV": -0.09, "least_direct_gap_slope_with_log_volume_eV": -0.35, "hydrostatic_bulk_modulus_GPa": 228}, "measured": ["Measured on SiC (phase not stated): bulk modulus 227 GPa.", "Measured on SiC (phase not stated): bulk modulus 214 GPa (ceramic, armour-grade tile, density 3.152 g/cm3, ultrasonic).", "Measured on SiC (phase not stated): bulk modulus 217 GPa (ceramic, hot-pressed).", "Measured on SiC (3C, F-43m): pressure slope of the gap -3.4 meV/GPa (from re-analysis of measured pressure data).", "Measured on SiC (3C, F-43m): pressure slope of the gap -3.4 meV/GPa (indirect gap, linear coefficient, optical absorption).", "Measured on SiC (3C, F-43m): pressure slope of the gap -4 meV/GPa (indirect gap, initial slope at zero pressure, corrected for TO(X) phonon shift, optical absorption)."], "structure": {"cell": {"a": 3.078, "c": 45.335}, "sites": [["Si", "1a", 0, 0, 0], ["Si", "1a", 0, 0, 0.1111], ["Si", "1a", 0, 0, 0.2223], ["Si", "1a", 0, 0, 0.3334], ["Si", "1a", 0, 0, 0.4445], ["Si", "1a", 0, 0, 0.5556], ["Si", "1a", 0, 0, 0.6668], ["Si", "1a", 0, 0, 0.7779], ["Si", "1b", "1/3", "2/3", 0.0556], ["Si", "1b", "1/3", "2/3", 0.2778], ["Si", "1b", "1/3", "2/3", 0.5001], ["Si", "1b", "1/3", "2/3", 0.7224], ["Si", "1b", "1/3", "2/3", 0.889], ["Si", "1c", "2/3", "1/3", 0.1667], ["Si", "1c", "2/3", "1/3", 0.389], ["Si", "1c", "2/3", "1/3", 0.6112], ["Si", "1c", "2/3", "1/3", 0.8334], ["Si", "1c", "2/3", "1/3", 0.9445], ["C", "1a", 0, 0, 0.0417], ["C", "1a", 0, 0, 0.1528], ["C", "1a", 0, 0, 0.2639], ["C", "1a", 0, 0, 0.375], ["C", "1a", 0, 0, 0.4862], ["C", "1a", 0, 0, 0.5973], ["C", "1a", 0, 0, 0.7084], ["C", "1a", 0, 0, 0.8196], ["C", "1b", "1/3", "2/3", 0.0974], ["C", "1b", "1/3", "2/3", 0.3196], ["C", "1b", "1/3", "2/3", 0.5419], ["C", "1b", "1/3", "2/3", 0.7641], ["C", "1b", "1/3", "2/3", 0.9308], ["C", "1c", "2/3", "1/3", 0.2085], ["C", "1c", "2/3", "1/3", 0.4308], ["C", "1c", "2/3", "1/3", 0.653], ["C", "1c", "2/3", "1/3", 0.8751], ["C", "1c", "2/3", "1/3", 0.9862]], "relaxed_in": "r²SCAN", "starting_structure": "a calculated one from the Materials Project"}, "ground_state": {"method": "r²SCAN", "program": "our DFT code", "energy_above_hull_meV_per_atom": 0, "band_gap_eV": 2.36, "magnetic_order": "none"}, "notes_on_the_results": {"notes": ["With 2% less and more volume (steps of 0.02 in ln V), and the shape and atoms relaxed, the pressure changes by +4.73 and −4.38 GPa, which is a bulk modulus of 228 GPa. Each 1% of volume changes a by 0.33% and c by 0.33%.", "The r²SCAN gap changes by +1 meV when squeezed and by −2 meV when stretched, so dE/d ln V is −0.09 eV and dE/dP is 0.4 meV per GPa.", "The least direct gap changes by +6 meV when squeezed and by −8 meV when stretched, so its dE/d ln V is −0.35 eV and its dE/dP is 1.5 meV per GPa.", "A slope of under 1 eV in the volume is within the method's error, so even its sign is unsure.", "The remaining notes are on the crystal's structure and ground state.", "Another structure of this formula is level with the crystal within the error of its estimate. The estimate rests on a stored DFT result in VASP's r²SCAN, shifted by a fit to the scale of our DFT code's r²SCAN. Only the shift depends on a structure that a learned potential relaxed."]}, "run_times": {"this_property": ["Our DFT code, r²SCAN relaxation in a fixed cell, 5 runs (36 atoms, 144 k-points): from 15 s (2 steps) to 26 s (4 steps) on 16 vCPUs (AMD EPYC), summing to 97 s.", "Our DFT code, r²SCAN single point with band energies, 3 runs (36 atoms, 64 k-points, bands at 23 k-points): 11 to 13 s each on 16 vCPUs (AMD EPYC), summing to 36 s.", "Together these used 35 vCPU-minutes."]}}